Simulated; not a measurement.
{"formula": "BaSrPdPt", "space_group": "Amm2", "property": "plasma frequency and Fermi velocity", "method": {"name": "r²SCAN", "program": "The DFT code and BoltzTraP2 26.3.1", "known_error": "In our tests on 28 metals, its plasma frequencies missed the measured ones by 13% in the median and were mostly too high, most of all in the magnets Fe and FeSn, at 1.7 and 2.6 times the measured."}, "notes": ["BoltzTraP2 interpolated the bands from 15194 irreducible k-points. The sums over the Fermi surface are at 300 K, without spin–orbit coupling. The plasma frequency is Drude's, unscreened. All electrons are taken to have one mean free path λ, which isn't calculated. Correlations that make electrons heavier are left out."], "caution": "Some of these results are doubtful; see the notes after them.", "values": {"plasma_frequency_eV": 1.0, "rms_fermi_velocity_1e5_m_per_s": 3.53, "resistivity_times_mean_free_path_1e-16_ohm_m2": 201, "lowest_plasma_frequency_eV": 0.59, "highest_plasma_frequency_eV": 1.48, "resistivity_times_mean_free_path_along_best_axis_1e-16_ohm_m2": 92.5, "resistivity_times_mean_free_path_along_worst_axis_1e-16_ohm_m2": 496}, "structure": {"cell": {"a": 4.598, "b": 4.307, "c": 11.438}, "sites": [["Ba", "2a", 0, 0, 0], ["Sr", "2b", 0.5, 0, 0.278], ["Pd", "2b", 0.5, 0, 0.5745], ["Pt", "2a", 0, 0, 0.7159]], "relaxed_in": "r²SCAN", "starting_structure": "a calculated one from the Alexandria database"}, "ground_state": {"method": "r²SCAN", "program": "dft", "energy_above_hull_meV_per_atom": 23, "magnetic_order": "none"}, "notes_on_the_results": {"notes": ["The plasma frequency is 1.48 eV along a, 0.67 along c and 0.59 along b, with a root mean square of 1.00. On their own k-mesh, these sums have 0.086 states per eV and atom at the Fermi level.", "The resistivity times λ is 92.5 × 10⁻¹⁶ Ω m² along a, 474 along c and 496 along b, with a harmonic mean of 201.", "In this method it has few carriers, whose number rests on a slight overlap of the bands, so these figures are only rough.", "The remaining notes are on the crystal's structure and ground state.", "The ground state's bands, in r²SCAN, touch or overlap only slightly, and that functional can close a real gap."]}, "run_times": {"this_property": ["r²SCAN single point with band energies, 7 runs (4 atoms, 200 k-points): from 15 s (bands at 318 k-points) to 26 s (bands at 320 k-points) on 4 vCPUs (AMD EPYC), summing to 2.3 min.", "r²SCAN single point with band energies, 11 runs (4 atoms, 200 k-points): from 12 s (bands at 770 k-points) to 26 s (bands at 2,533 k-points) on 16 vCPUs (AMD EPYC), summing to 3.9 min.", "BoltzTraP2, band interpolation and Boltzmann transport, 4 runs (4 atoms, 2 bands): from 4 s (132 irreducible k-points) to 29 s (2,020 irreducible k-points) on 4 vCPUs (AMD EPYC), summing to 43 s.", "BoltzTraP2, band interpolation and Boltzmann transport, 2 runs (4 atoms, 2 bands): 83 s (5,550 irreducible k-points) and 13 min (15,194 irreducible k-points) on 32 vCPUs.", "Together these used 9.1 vCPU-hours."]}}